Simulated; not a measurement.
{"title": "The residual resistivity of HfAl (CrB type) with a long-range order of 0.00", "composition, at.%": {"Hf": 50.0, "Al": 50.0}, "the perfect crystal": "HfAl (CrB type), Cmcm (63)", "series": ["The residual resistivity of HfAl (CrB type) as it loses its order", "The residual resistivity of aluminides with a long-range order of about 0"], "method": "The Kubo–Greenwood formula, summed by our own script on the levels and velocities of plane-wave PAW DFT in VASP 6.6.1, in r²SCAN, PBEsol and LDA, all on structures that PBEsol relaxed at 400 eV on 2×2×2 k-points. Each method has one self-consistent run on each cell, on 8 other inequivalent k-points, at 400 eV, with a Gaussian smearing of 0.1 eV and the PBE PAW datasets Al and Hf_pv. The runs have no spin, and no moments were tried. A periodic cell conducts perfectly by itself, so each one's conductivity, as a mean over directions, was summed with an added scattering rate η of 0.1 to 0.5 eV (a Lorentzian's half width), and fitted to 1/(ρ + aη) + cη. The result is the cells' mean ρ, and the extrapolation is our own. The atoms are at rest, so it leaves out phonons, as well as grain boundaries, surfaces, spin–orbit coupling and localisation beyond the cell.", "structures found by": "Three supercells of different shapes each had 96 Hf and 96 Al sites. In each, 48 random atoms of each element swapped places. The long-range order is 1 less the shares of each element's sites that hold the other, so that 0 is random. Each cell was shaken and relaxed on the learned potential PET-MAD, and PBEsol then relaxed its atoms and its cell. The disorder is frozen in, and wasn't annealed. We didn't calculate whether the crystal would hold so much, or would hold it in this form, so a real film may instead have other defects, clusters or a second phase.", "our tests": "We compared about 680 of our results with about 3 defects for each 100 sites, in PBEsol, with the dilute limit by another method and program, which they needn't match exactly. In hosts with ample carriers, about 530 defects with no spin gave a median of 0.99 times that limit, with four fifths between 0.78 and 1.22 times, and all between 0.3 and 2.5. Another 70 weak scatterers, whose limit is under 5 µΩ·cm, gave 0.8 to 2.3 times, and 34 that were run with spin 0.2 to 1.9. In semimetals and other hosts with few carriers, 46 gave 0.1 to 3.3 times. That leaves out the cases that we call unresolved and ten whose guests lay in another place, and no larger amount was compared. The functionals share these errors, so their spread is no bound on them.", "lab check": "This method narrowly passed its lab check on crystals. r²SCAN (or PBEsol, for three with moments) was off by a factor of 1.32 on average, where our limit for passing is 1.35, against the measured residual resistivities of 21 crystals with 2 to 26% of vacancies or solutes. It gave 0.6 to 1.3 times the measured value, but 3.5 times for one nitride whose perfect crystal is unstable. It put in the right order all ten pairs that differ only in amount, and whose measured values differ by over 20%. None had interstitials or exchanged atoms, and none was of NiAl, TiN, Ru, Mo, Rh or Ir.", "doubts": ["Some of these results are doubtful; see the notes after them."], "results": {"r²SCAN": {"the residual resistivity, in µΩ·cm": 187, "the same from each cell alone, µΩ·cm": [179, 196, 186], "the same from η of 0.2 to 0.6 eV, µΩ·cm": 186, "states at the Fermi level, per eV and atom": 0.6, "the perfect crystal's states there": 0.48, "energy over the perfect crystal, eV per atom": 0.224}, "PBEsol": {"the residual resistivity, in µΩ·cm": 174, "the same from each cell alone, µΩ·cm": [167, 182, 174], "the same from η of 0.2 to 0.6 eV, µΩ·cm": 173, "states at the Fermi level, per eV and atom": 0.67, "the perfect crystal's states there": 0.53, "energy over the perfect crystal, eV per atom": 0.191}, "LDA": {"the residual resistivity, in µΩ·cm": 171, "the same from each cell alone, µΩ·cm": [165, 179, 171], "the same from η of 0.2 to 0.6 eV, µΩ·cm": 170, "states at the Fermi level, per eV and atom": 0.68, "the perfect crystal's states there": 0.55, "energy over the perfect crystal, eV per atom": 0.186}}, "the methods' range, as % of their mean": 9, "each element's rough share of the states at the Fermi level within the atoms' spheres, in r²SCAN, %": {"Hf": 92, "Al": 8}, "the relaxed cells, in PBEsol": {"density, g/cm³": 9.11, "the perfect crystal's density, g/cm³": 9.23, "swelling over the perfect crystal with as many sites, % by volume (unsure by 0.5 points or more)": 1.4, "the largest principal strain of any cell against the perfect crystal, at equal volumes, % (unsure by up to 2 points)": 12.0, "rms move of the atoms from their sites, Å": 0.71, "shortest and typical distance from an atom of the first element to the nearest of the second, Å": {"Al–Al": [2.5, 2.68], "Al–Hf": [2.63, 2.82], "Hf–Hf": [2.76, 2.93]}}, "the first cell": {"vectors, Å": [[-5.98, 11.1, 9.045], [5.235, 11.099, -9.619], [-11.628, 0.681, -9.645]], "atoms, Å": [["Al", -7.61, 3.73, -6.13], ["Al", -13.82, 11.19, 0.58], ["Al", -6.7, 0.83, -6.0], ["Al", -12.49, 16.63, -3.86], ["Al", -5.85, 13.99, -14.04], ["Al", -11.76, 9.48, -1.84], ["Al", -10.89, 6.37, -1.68], ["Al", -11.05, 10.96, -4.15], ["Al", -9.98, 7.68, 0.69], ["Al", -4.83, 4.1, -6.23], ["Al", -10.07, 16.5, -8.95], ["Al", -9.01, 17.65, -6.58], ["Al", -8.79, 13.57, -3.59], ["Al", -3.61, 9.63, -11.04], ["Al", -9.79, 16.23, -4.33], ["Al", -8.78, 17.79, -2.3], ["Al", -8.35, 2.7, -8.61], ["Al", -9.16, 9.09, -1.31], ["Al", -7.4, 11.91, -5.45], ["Al", -7.4, 7.83, -4.09], ["Al", -7.67, 15.09, -1.51], ["Al", -8.31, 10.34, -3.52], ["Al", -7.04, 12.06, -1.66], ["Al", -2.2, 3.47, -5.88], ["Al", -6.8, 12.27, 2.8], ["Al", -6.33, 20.65, -6.17], ["Al", -7.45, 16.14, -8.41], ["Al", -6.1, 13.62, -3.93], ["Al", -5.89, 13.65, 0.39], ["Al", -0.65, 10.08, -6.07], ["Al", 0.21, 6.51, -5.43], ["Al", -6.33, 9.61, -6.06], ["Al", -5.41, 2.43, -4.1], ["Al", -6.41, 9.17, -1.68], ["Al", -5.29, 6.7, -1.22], ["Al", -6.44, 5.11, 0.75], ["Al", -4.36, 12.2, -10.58], ["Al", -4.99, 15.1, -6.33], ["Al", -4.91, 15.25, -1.98], ["Al", -4.25, 12.54, -1.65], ["Al", -4.2, 8.21, 0.76], ["Al", -4.08, 11.89, 3.01], ["Al", -4.31, 7.6, 5.6], ["Al", -10.96, 3.85, -10.87], ["Al", -5.17, 10.18, 5.89], ["Al", -8.95, 9.05, 2.87], ["Al", -4.8, 16.18, -9.06], ["Al", -3.69, 20.7, -1.93], ["Al", -3.79, 16.57, -4.53], ["Al", -3.2, 16.95, 3.22], ["Al", 0.43, 10.95, -13.02], ["Al", 1.32, 12.31, -10.88], ["Al", -8.65, 13.62, 0.61], ["Al", -2.59, 2.04, -3.54], ["Al", -3.49, 9.48, -1.63], ["Al", -3.55, 4.65, -3.73], ["Al", -3.1, 8.7, 3.2], ["Al", -3.54, 5.31, 0.64], ["Al", -2.31, 6.02, 3.34], ["Al", -7.71, 19.05, -4.53], ["Al", -2.54, 14.85, -11.13], ["Al", -2.44, 10.5, -13.31], ["Al", -0.66, 8.03, -7.61], ["Al", -1.73, 12.4, -6.3], ["Al", -1.55, 8.36, -4.03], ["Al", -2.51, 11.0, -4.05], ["Al", -1.57, 11.75, -1.66], ["Al", -12.69, 12.78, -6.78], ["Al", -13.17, 7.3, -2.45], ["Al", -13.03, 8.98, -4.3], ["Al", -1.07, 16.96, -0.64], ["Al", -11.98, 13.83, -9.2], ["Al", -13.01, 16.19, -8.2], ["Al", -11.92, 17.72, -6.3], ["Al", -0.68, 9.0, -1.35], ["Al", -0.9, 4.67, -3.7], ["Al", 0.26, 6.08, -1.15], ["Al", -12.22, 10.16, -6.52], ["Al", -11.41, 7.51, -6.4], ["Al", -4.31, 19.2, 0.17], ["Al", 1.15, 14.89, -6.65], ["Al", 1.34, 7.8, -3.17], ["Al", -10.88, 15.37, -11.29], ["Al", -10.43, 12.71, -11.17], ["Al", -10.15, 7.98, -8.69], ["Al", -10.88, 14.98, -6.78], ["Al", -10.93, 11.31, -8.54], ["Al", -9.89, 12.46, -6.27], ["Al", -10.33, 18.09, -11.22], ["Al", -10.32, 4.32, -6.46], ["Al", -11.17, 21.85, -9.19], ["Al", -2.07, 18.42, 1.31], ["Al", -7.93, 14.86, -15.69], ["Al", -7.3, 12.27, -15.44], ["Al", -7.62, 7.99, -13.58], ["Al", -7.28, 12.34, -10.86], ["Hf", -7.9, 18.85, -9.18], ["Hf", -11.61, 13.76, -4.29], ["Hf", -6.5, 9.54, -11.16], ["Hf", -5.45, 6.88, -10.5], ["Hf", -12.01, 5.61, -4.31], ["Hf", -10.21, 8.09, -3.88], ["Hf", -10.78, 14.86, -1.75], ["Hf", -9.91, 11.87, -1.51], ["Hf", -11.17, 10.29, 0.81], ["Hf", -9.76, 11.98, 3.04], ["Hf", -9.15, 13.82, -8.98], ["Hf", -9.14, 20.54, -6.81], ["Hf", -9.31, 9.57, -6.27], ["Hf", -9.47, 5.21, -9.04], ["Hf", -8.67, 6.65, -6.38], ["Hf", -3.1, 13.36, -13.39], ["Hf", -9.2, 5.13, -3.87], ["Hf", -8.08, 6.47, -1.39], ["Hf", -7.35, 8.27, -8.48], ["Hf", -7.97, 14.65, -6.11], ["Hf", -7.9, 11.33, -8.12], ["Hf", -7.04, 8.12, 0.8], ["Hf", -8.12, 10.86, 0.72], ["Hf", -1.94, 18.83, -4.66], ["Hf", -2.03, 3.67, -1.27], ["Hf", -7.92, 10.48, 5.16], ["Hf", -1.06, 0.67, -1.2], ["Hf", -6.14, 13.61, -8.54], ["Hf", -6.09, 17.84, -6.64], ["Hf", -0.69, 9.25, -10.95], ["Hf", -6.65, 16.47, -3.93], ["Hf", -6.29, 17.6, -1.06], ["Hf", -6.91, 16.17, 1.21], ["Hf", -11.51, 13.29, 0.75], ["Hf", -6.64, 5.12, -8.47], ["Hf", -5.37, 6.96, -6.6], ["Hf", -6.32, 5.21, -3.88], ["Hf", -0.33, 13.43, -8.68], ["Hf", -5.81, 9.58, 3.1], ["Hf", -5.1, 6.51, 3.02], ["Hf", -4.61, 8.12, -13.35], ["Hf", -5.36, 14.63, -11.4], ["Hf", -5.27, 11.36, -13.23], ["Hf", -3.18, 7.93, -8.77], ["Hf", -5.14, 10.31, -8.56], ["Hf", -4.69, 12.22, -6.27], ["Hf", -4.5, 7.86, -3.8], ["Hf", -5.32, 10.83, -3.63], ["Hf", -5.23, 14.78, 3.07], ["Hf", -5.22, 10.9, 0.42], ["Hf", -15.64, 12.47, -1.76], ["Hf", -3.21, 13.91, -8.45], ["Hf", -3.08, 17.33, -7.13], ["Hf", -3.34, 13.79, -4.01], ["Hf", -3.42, 17.7, -2.05], ["Hf", -3.1, 13.31, 0.9], ["Hf", 1.98, 8.81, -5.99], ["Hf", -4.03, 16.29, 0.59], ["Hf", -4.89, 19.18, -4.22], ["Hf", -5.0, 3.86, -1.53], ["Hf", -3.49, 9.36, -6.2], ["Hf", -3.64, 5.16, -8.66], ["Hf", -2.67, 6.38, -5.81], ["Hf", -2.51, 6.57, -1.86], ["Hf", 2.61, 13.13, -8.51], ["Hf", -1.51, 12.18, -11.19], ["Hf", -1.62, 15.12, -6.07], ["Hf", -2.34, 10.85, -8.66], ["Hf", -2.19, 14.58, -1.4], ["Hf", -1.44, 7.56, 0.97], ["Hf", -14.03, 14.97, -5.78], ["Hf", -2.3, 10.43, 0.93], ["Hf", -13.85, 14.87, -2.24], ["Hf", -12.66, 12.24, -1.84], ["Hf", -0.37, 13.36, -3.86], ["Hf", -0.9, 19.63, -1.63], ["Hf", -0.99, 16.36, -3.41], ["Hf", -6.28, 9.62, -15.5], ["Hf", -5.49, 12.98, 5.34], ["Hf", -11.4, 2.49, -8.32], ["Hf", -12.26, 5.41, -8.3], ["Hf", 0.72, 10.69, -8.55], ["Hf", 1.45, 12.09, -5.93], ["Hf", 0.44, 10.43, -3.56], ["Hf", -8.58, 13.77, -13.07], ["Hf", -14.66, 9.69, -1.77], ["Hf", -9.75, 16.48, -13.69], ["Hf", -10.91, 19.12, -8.61], ["Hf", -4.33, 12.36, -15.93], ["Hf", -14.11, 11.68, -4.44], ["Hf", -9.39, 10.15, -10.52], ["Hf", -9.73, 5.53, -12.96], ["Hf", -8.38, 7.17, -11.0], ["Hf", 3.64, 10.17, -8.26], ["Hf", -8.11, 15.84, -11.06], ["Hf", -8.29, 10.75, -13.22]]}, "notes_on_the_results": {"doubts": ["In the relaxation up to 63% of a cell's atoms on sites moved by over 0.6 Å, so the lattice has partly rebuilt itself, and the name says only how it began.", "A cell changed its shape by 12%, which a film's surroundings might not allow."]}, "run_times": ["relaxations with the learned potential PET-MAD, and not DFT, 4 runs (192 atoms): 22 to 143 s each on 4 vCPUs (AMD EPYC, Intel Xeon).", "PBEsol relaxation, in VASP, 6 runs (192 atoms): 817 to 6,098 s each on 32 vCPUs (AMD EPYC, Intel Xeon).", "r²SCAN single point with optical matrix elements, in VASP, 6 runs (192 atoms): 1,688 to 4,123 s each on 32 vCPUs (AMD EPYC).", "PBEsol single point with optical matrix elements, in VASP, 6 runs (192 atoms): 1,709 to 3,156 s each on 32 vCPUs (AMD EPYC).", "LDA single point with optical matrix elements, in VASP, 6 runs (192 atoms): 1,183 to 2,819 s each on 32 vCPUs (AMD EPYC, Intel Xeon)."]}